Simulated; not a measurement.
{"formula": "Rb2CrCl2F4", "space_group": "I4/mmm", "property": "magnetic ground state among collinear orders", "method": {"name": "r²SCAN+U (U = 1 eV on Cr)", "program": "dft", "known_error": "On oxides and halides with a U in our tests, it told rightly whether a magnet has a net moment or is an antiferromagnet in 158 of 184, missed measured ordered moments by 0.3 μB on average, and gave an order to 10 of 11 that really have none. Its competing phases and elements may have used any of our builds. Put on one zero, their energies agreed within 0.13 meV per atom in nine of ten, but about one magnetic run in fifty ended in another state."}, "notes": ["The moments are spins alone, and a site's is that within a sphere whose radius is about 0.4 of its atom's shortest bond.", "In our tests on five chlorides and bromides, the gap in r²SCAN with a U was up to 1.5 eV too narrow. We have tested no fluoride, whose gap may be several eV too narrow."], "caution": "Some of these results are doubtful; see the notes after them.", "values": {"magnetic_order": "antiferromagnetic", "kind_of_order_is_decided_in_this_method": false, "net_moment_μB_per_formula_unit": 0.0, "site_moments_μB": {"Cr": [1.61, -1.61]}, "list_of_orders": [{"order": "the ground state's order (spins opposed in all of the Cr–Cr pairs at 6.31 Å and none at 6.62 Å)", "energy_meV_per_magnetic_atom": -0.5}, {"order": "spins opposed in half of the Cr–Cr pairs at 6.31 Å and half at 6.62 Å", "energy_meV_per_magnetic_atom": -0.3}, {"order": "spins opposed in half of the Cr–Cr pairs at 6.31 Å and all at 6.62 Å", "energy_meV_per_magnetic_atom": -0.3}, {"order": "parallel spins", "energy_meV_per_magnetic_atom": 0}]}, "structure": {"cell": {"a": 6.62, "c": 8.477}, "sites": [["Rb", "4d", 0, 0.5, 0.25], ["Cr", "2a", 0, 0, 0], ["Cl", "4e", 0, 0, 0.275], ["F", "8h", 0.1932, 0.1932, 0]], "relaxed_in": "r²SCAN+U (U = 1 eV on Cr)", "starting_structure": "a calculated one, made by putting other elements into a structure from the Materials Project or the Crystallography Open Database and relaxing it with the learned potential PET-OMat"}, "ground_state": {"method": "r²SCAN+U", "program": "dft", "energy_above_hull_meV_per_atom": 61}, "notes_on_the_results": {"notes": ["By their coarse meshes of k-points, the list's energies can be several meV off.", "The lowest orders that were compared lie within 1 meV per magnetic atom of each other, so in this method the crystal would order only below about 10 K, if at all, unless other pairs of spins couple more strongly.", "The magnetic order is undecided, since the lowest states are too close to rank with confidence. One of them has a net moment of 2.0 μB per formula unit, and the values are for another. Spins are opposed in all of the Cr–Cr pairs at 6.31 Å and in none at 6.62 Å. The spins form alternating (001) layers, 4.2 Å apart. With its spins parallel, the net moment is 2.00 μB per formula unit, which counts the spin outside the spheres too.", "This is the lowest state found from five collinear starts. The list's distances and energies, per Cr, are from rougher runs with fewer k-points, on the structure relaxed from parallel spins. With the full k-points, and relaxed only where that promised a gain, this state lies 0.5 meV per Cr below parallel spins. Relaxing this order promised next to no gain, so its structure is the one to which the parallel start relaxed. The gap depends on the order: in r²SCAN+U and on the same k-points, another state, with a net moment of 2.0 μB per formula unit, has a gap that is 0.13 eV narrower. The list leaves out the state without moments, which lies at +2037.", "The electrons with a U may settle in several states, and this is the lowest that a search found in this cell."]}}